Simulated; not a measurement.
{"formula": "NiCuAu", "space_group": "C2/m", "property": "plasma frequency and Fermi velocity", "method": {"name": "r²SCAN", "program": "The DFT code and BoltzTraP2 26.3.1", "known_error": "In our tests on 28 metals, its plasma frequencies missed the measured ones by 13% in the median and were mostly too high, most of all in the magnets Fe and FeSn, at 1.7 and 2.6 times the measured."}, "notes": ["BoltzTraP2 interpolated the bands from 2881 irreducible k-points. The sums over the Fermi surface are at 300 K, without spin–orbit coupling. The plasma frequency is Drude's, unscreened. All electrons are taken to have one mean free path λ, which isn't calculated. Correlations that make electrons heavier are left out.", "These are the figures of the magnetic order that is given, and can change much with that order.", "The remaining notes are on the crystal's structure and ground state.", "r²SCAN can give a metal moments that are too large, or that the real one lacks, and can choose the wrong order."], "structure": {"cell": {"a": 8.67, "b": 3.482, "c": 5.513, "beta": 108.14}, "sites": [["Ni", "4i", 0.1771, 0, 0.081], ["Cu", "4i", 0.1778, 0, 0.5915], ["Au", "4i", 0.5006, 0, 0.2493]], "relaxed_in": "r²SCAN", "starting_structure": "a calculated one from the Alexandria database"}, "values": {"plasma_frequency_eV": 4.94, "rms_fermi_velocity_1e5_m_per_s": 5.18, "resistivity_times_mean_free_path_1e-16_ohm_m2": 11.4, "lowest_plasma_frequency_eV": 4.48, "highest_plasma_frequency_eV": 5.62, "resistivity_times_mean_free_path_along_best_axis_1e-16_ohm_m2": 9.56, "resistivity_times_mean_free_path_along_worst_axis_1e-16_ohm_m2": 13.4}, "ground_state": {"method": "r²SCAN", "program": "dft", "energy_above_hull_meV_per_atom": 89, "magnetic_order": "antiferromagnetic"}, "notes_on_the_results": {"notes": ["The plasma frequency is 5.62 eV at 5° from the normal to the ab plane, 4.65 at 5° from a and 4.48 along b, with a root mean square of 4.94. On their own k-mesh, these sums have 0.46 states per eV and atom at the Fermi level.", "The resistivity times λ is 9.56 × 10⁻¹⁶ Ω m² at 9° from the normal to the ab plane, 11.8 at 9° from a and 13.4 along b, with a harmonic mean of 11.4."]}, "run_times": {"this_property": ["r²SCAN single point with band energies, 16 runs (12 atoms, 720 k-points, spin-polarised): from 29 s (bands at 303 k-points) to 97 s (bands at 320 k-points) on 16 vCPUs, summing to 16 min.", "BoltzTraP2, band interpolation and Boltzmann transport, 4 runs (12 atoms, 18 bands): from 11 s (124 irreducible k-points) to 55 s (2,881 irreducible k-points) on 4 vCPUs (Intel Xeon), summing to 1.7 min.", "Together these used 4.5 vCPU-hours."]}}